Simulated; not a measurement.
{"formula": "Na2Pd3O4", "space_group": "Immm", "property": "surface energy and band edges", "of": {"face": "(0 0 1)", "termination": "Na, with 2 O at 1.13 Å beneath it as cut"}, "method": {"name": "r²SCAN on a slab, with HSE06 for the band edges that are marked so", "program": "dft", "known_error": "In our tests on ten faces, ionisation energies were on average 0.4 eV off in HSE06 and 0.8 in r²SCAN, and up to 1.1 and 1.7 too low (MgO), and seven faces' affinities 0.3 and 0.4 eV off on average, and up to 0.9 and 1.2; the surface energy is untested."}, "notes": ["The cut breaks 23.9 Na–O (2.75 Å) bonds per nm², for the two new faces together.", "The slab is bare and stoichiometric. A learned potential (PET-OMat) chose its cut and starting positions, from which r²SCAN relaxed it, with its middle held. A reconstruction may have been missed."], "caution": "Some of these results are doubtful; see the notes after them.", "values": {"surface_energy_J_per_m2": 0.48, "ionisation_energy_eV": 1.73, "electron_affinity_eV": 1.15, "ionisation_energy_hse06_eV": 2.31, "electron_affinity_hse06_eV": 0.32, "gap_at_face_eV": 0.58, "tensile_surface_stress_averaged_over_directions_N_per_m": 0.0, "outer_atoms_move_out_from_slab_middle_A": {"Na": -0.18}}, "structure": {"cell": {"a": 3.056, "b": 5.467, "c": 13.136}, "sites": [["Na", "4i", 0, 0, 0.2018], ["Pd", "2b", 0, 0.5, 0.5], ["Pd", "4j", 0.5, 0, 0.3932], ["O", "8l", 0, 0.2464, 0.3842]], "relaxed_in": "r²SCAN", "starting_structure": "a calculated one from the Materials Project", "slab": {"atoms": 27, "thickness_A": 19.7, "surface_cell": {"a": 3.06, "b": 5.47, "gamma": 90.0}}}, "ground_state": {"method": "r²SCAN", "program": "dft", "energy_above_hull_meV_per_atom": 0, "magnetic_order": "none"}, "notes_on_the_results": {"notes": ["The ionisation energy lies outside the usual range, so it may be wrong.", "The remaining notes are on the crystal's structure and ground state.", "In our tests on compounds of Rh, Ir, Pd, Pt or Au with oxygen or a halogen, so narrow a gap in r²SCAN was typically 45 to 65% narrower than HSE06's, which may itself be too wide."]}, "run_times": {"this_property": ["The learned potential PET-OMat, first guess at the structure, which DFT may not use (9 atoms): 12 s on 4 vCPUs (AMD EPYC).", "The learned potential PET-OMat, screening and relaxations of candidate slabs, 3 runs (at most 128 atoms): from 62 s (1 face) to 5.5 min (15 faces) on 16 vCPUs, summing to 8.0 min.", "r²SCAN relaxation in a fixed cell, 10 runs (cell with vacuum): from 9 s (18 atoms, 40 k-points, 5 steps) to 76 s (72 atoms, 36 k-points, 7 steps) on 16 vCPUs, summing to 6.2 min.", "r²SCAN single point, 6 runs: from 7 s (18 atoms, 18 k-points, cell with vacuum) to 25 s (27 atoms, 14 k-points, cell with vacuum) on 4 vCPUs (AMD EPYC), summing to 98 s.", "r²SCAN single point, 10 runs: from 14 s (27 atoms, 60 k-points, cell with vacuum) to 1.9 min (72 atoms, 72 k-points, cell with vacuum) on 16 vCPUs, summing to 8.0 min.", "r²SCAN single point with band energies, 3 runs (cell with vacuum): from 25 s (27 atoms, 60 k-points, bands at 37 k-points) to 1.9 min (45 atoms, 108 k-points, bands at 25 k-points) on 16 vCPUs (AMD EPYC), summing to 2.9 min.", "r²SCAN single point with band energies, 2 runs (9 atoms, bands at 1 k-point): 6 s (135 k-points) and 10 s (288 k-points) on 4 vCPUs (AMD EPYC).", "HSE06 single point with band energies (9 atoms, 135 k-points, bands at 4 k-points): 19 s on 16 vCPUs (Intel Xeon).", "HSE06 single point, 4 runs (cell with vacuum): from 17 s (18 atoms, 18 k-points) to 6.4 min (54 atoms, 14 k-points) on 16 vCPUs, summing to 9.0 min.", "Together these used 9.3 vCPU-hours.", "These runs were for 4 cuts of its faces together."]}}